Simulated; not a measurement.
{"material": "amorphous Nb₀.₅Si₀.₅O₁.₉₃N₀.₂₁ on GaN", "family": "amorphous insulators on GaN and silicon carbide", "design": {"channel": "GaN", "host": "Si", "guest": "Nb", "share": 0.5, "nitrogen": 0.1}, "what": "one periodic stack of amorphous Nb₀.₅Si₀.₅O₁.₉₃N₀.₂₁ and GaN(0001), with two interfaces", "formula": "Ga120Nb18H18N128O78Si18", "method": "Quenched from the melt with the learned potential PET-MAD, and partly relaxed in r²SCAN with the channel's inner planes held. The barriers use this stack's line-up, HSE06 edges for the channel, and dielectric-dependent PBE0 edges for the vibrating glass. The channel is two mirrored halves, whose backs are capped with hydrogen and face each other across a gap.", "check_against_measurements": {"summary": "Barriers for holes were compared with 18 photoemission values from three groups, mostly of simple oxides on GaN. A change of insulator within one group's values was 0.63 eV off, against 1.03 eV for predicting no change, but among the metal oxides alone it was hardly better than predicting no change. Barriers for electrons failed the same check (1.6 eV off, no better than no change), and oxynitrides, the interface's own dipole and the other properties are unchecked.", "properties": {"barrier for holes": {"bar": "missed, with an error in a change of 0.63 eV, where 0.5 was allowed and predicting no change gives 1.03", "least_change_taken_as_resolved": "0.65 eV"}}, "failed": {"barrier for electrons": "an error in a change of 1.63 eV, against a bar of 0.50 and 1.60 for predicting no change"}}, "known_limit": "Against 12 measured cases on GaN and SiC, ten of this method's conduction edges were within about 0.8 eV, as often high as low. MgO's was about 3 eV too low, and that of an oxide of Al and Ti 1.5 eV too high. So a change in the barrier for electrons between insulators was no better than predicting none.", "caveats": ["By our own rule, a cell is partly crystallised if its cations' strongest Bragg peak is over half a perfect crystal's. Glassy ones have 0.15 to 0.4 of it, and some lie between.", "The hybrid's gaps of these glasses can miss those of real films by about 2 eV either way. Silica's is 9.9 eV against a measured 8.9 (Afanas'ev and Stesmans, 2000), and MgO's barriers on GaN are 2.3 eV for holes and 0.1 for electrons, against a measured 1.2 and 2.8 (Supardan and colleagues, 2019)."], "against_photoemission": "This very pair wasn't compared. In the check's SiO₂ on GaN, the barrier for holes is within 0.1 eV of the median of 2 series of measurements (whose values span 1.2 eV). Nitrogen moves the valence edge, and this design may miss by another amount.", "quench_ps": 13.8, "partly_crystallised": false, "strongest_bragg_peak_of_the_cations": 0.249, "barriers_ev": {"electrons": 1.161, "holes": 1.213}, "r2scan_gap_at_one_k_point_ev": 2.329, "largest_force_left_ev_angstrom": 0.126, "structure_from_learned_potential": {"lattice_angstrom": [[9.567, 5.524, 0.0], [-9.567, 5.524, 0.0], [0.0, 0.0, 46.548]], "sites_fractional": [["Ga", 0.9923, 0.4947, 0.6029], ["Ga", 0.1591, 0.8328, 0.6034], ["Ga", 0.9935, 0.9963, 0.6004], ["Ga", 0.1583, 0.3353, 0.6061], ["Ga", 0.3311, 0.6658, 0.6036], ["Ga", 0.3286, 0.1641, 0.6009], ["Ga", 0.4903, 0.4965, 0.6038], ["Ga", 0.6617, 0.8349, 0.6025], ["Ga", 0.4934, 0.9972, 0.6007], ["Ga", 0.6647, 0.3327, 0.6023], ["Ga", 0.8259, 0.6623, 0.601], ["Ga", 0.8319, 0.1654, 0.6025], ["N", 0.1625, 0.6657, 0.5909], ["N", 0.3257, 0.9969, 0.5884], ["N", 0.1608, 0.1677, 0.5907], ["N", 0.326, 0.4964, 0.59], ["N", 0.4961, 0.831, 0.588], ["N", 0.4968, 0.3339, 0.5888], ["N", 0.657, 0.6641, 0.5903], ["N", 0.828, 0.9968, 0.5879], ["N", 0.6636, 0.1654, 0.5895], ["N", 0.8281, 0.4978, 0.5883], ["N", 0.9937, 0.8309, 0.5875], ["N", 0.9965, 0.3315, 0.5878], ["Ga", 0.1662, 0.6664, 0.5479], ["Ga", 0.3319, 0.9992, 0.5466], ["Ga", 0.1657, 0.168, 0.5475], ["Ga", 0.3319, 0.4991, 0.5478], ["Ga", 0.4996, 0.8325, 0.5466], ["Ga", 0.5002, 0.3342, 0.547], ["Ga", 0.6649, 0.6663, 0.5474], ["Ga", 0.8323, 0.9997, 0.5465], ["Ga", 0.667, 0.1669, 0.5471], ["Ga", 0.8331, 0.4995, 0.5467], ["Ga", 0.9997, 0.8331, 0.5463], ["Ga", 0.0003, 0.3331, 0.547], ["N", 0.0, 0.5, 0.5332], ["N", 0.1667, 0.8333, 0.5332], ["N", 0.0, 0.0, 0.5332], ["N", 0.1667, 0.3333, 0.5332], ["N", 0.3333, 0.6667, 0.5332], ["N", 0.3333, 0.1667, 0.5332], ["N", 0.5, 0.5, 0.5332], ["N", 0.6667, 0.8333, 0.5332], ["N", 0.5, 0.0, 0.5332], ["N", 0.6667, 0.3333, 0.5332], ["N", 0.8333, 0.6667, 0.5332], ["N", 0.8333, 0.1667, 0.5332], ["Ga", 0.0, 0.5, 0.4912], ["Ga", 0.1667, 0.8333, 0.4912], ["Ga", 0.0, 0.0, 0.4912], ["Ga", 0.1667, 0.3333, 0.4912], ["Ga", 0.3333, 0.6667, 0.4912], ["Ga", 0.3333, 0.1667, 0.4912], ["Ga", 0.5, 0.5, 0.4912], ["Ga", 0.6667, 0.8333, 0.4912], ["Ga", 0.5, 0.0, 0.4912], ["Ga", 0.6667, 0.3333, 0.4912], ["Ga", 0.8333, 0.6667, 0.4912], ["Ga", 0.8333, 0.1667, 0.4912], ["N", 0.1667, 0.6667, 0.4774], ["N", 0.3333, 1.0, 0.4774], ["N", 0.1667, 0.1667, 0.4774], ["N", 0.3333, 0.5, 0.4774], ["N", 0.5, 0.8333, 0.4774], ["N", 0.5, 0.3333, 0.4774], ["N", 0.6667, 0.6667, 0.4774], ["N", 0.8333, 1.0, 0.4774], ["N", 0.6667, 0.1667, 0.4774], ["N", 0.8333, 0.5, 0.4774], ["N", 0.0, 0.8333, 0.4774], ["N", 1.0, 0.3333, 0.4774], ["Ga", 0.1667, 0.6667, 0.4354], ["Ga", 0.3333, 1.0, 0.4354], ["Ga", 0.1667, 0.1667, 0.4354], ["Ga", 0.3333, 0.5, 0.4354], ["Ga", 0.5, 0.8333, 0.4354], ["Ga", 0.5, 0.3333, 0.4354], ["Ga", 0.6667, 0.6667, 0.4354], ["Ga", 0.8333, 1.0, 0.4354], ["Ga", 0.6667, 0.1667, 0.4354], ["Ga", 0.8333, 0.5, 0.4354], ["Ga", 0.0, 0.8333, 0.4354], ["Ga", 1.0, 0.3333, 0.4354], ["N", 0.0, 0.5, 0.4216], ["N", 0.1667, 0.8333, 0.4216], ["N", 0.0, 0.0, 0.4216], ["N", 0.1667, 0.3333, 0.4216], ["N", 0.3333, 0.6667, 0.4216], ["N", 0.3333, 0.1667, 0.4216], ["N", 0.5, 0.5, 0.4216], ["N", 0.6667, 0.8333, 0.4216], ["N", 0.5, 0.0, 0.4216], ["N", 0.6667, 0.3333, 0.4216], ["N", 0.8333, 0.6667, 0.4216], ["N", 0.8333, 0.1667, 0.4216], ["Ga", 0.0, 0.5, 0.3796], ["Ga", 0.1667, 0.8333, 0.3796], ["Ga", 0.0, 0.0, 0.3796], ["Ga", 0.1667, 0.3333, 0.3796], ["Ga", 0.3333, 0.6667, 0.3796], ["Ga", 0.3333, 0.1667, 0.3796], ["Ga", 0.5, 0.5, 0.3796], ["Ga", 0.6667, 0.8333, 0.3796], ["Ga", 0.5, 0.0, 0.3796], ["Ga", 0.6667, 0.3333, 0.3796], ["Ga", 0.8333, 0.6667, 0.3796], ["Ga", 0.8333, 0.1667, 0.3796], ["N", 0.1667, 0.6667, 0.3658], ["N", 0.3333, 1.0, 0.3658], ["N", 0.1667, 0.1667, 0.3658], ["N", 0.3333, 0.5, 0.3658], ["N", 0.5, 0.8333, 0.3658], ["N", 0.5, 0.3333, 0.3658], ["N", 0.6667, 0.6667, 0.3658], ["N", 0.8333, 1.0, 0.3658], ["N", 0.6667, 0.1667, 0.3658], ["N", 0.8333, 0.5, 0.3658], ["N", 0.0, 0.8333, 0.3658], ["N", 1.0, 0.3333, 0.3658], ["H", 0.3333, 1.0, 0.3439], ["H", 0.1667, 0.1667, 0.3439], ["H", 0.3333, 0.5, 0.3439], ["H", 0.5, 0.8333, 0.3439], ["H", 0.6667, 0.6667, 0.3439], ["H", 0.6667, 0.1667, 0.3439], ["H", 0.8333, 0.5, 0.3439], ["H", 0.0, 0.8333, 0.3439], ["H", 1.0, 0.3333, 0.3439], ["Ga", 0.0026, 0.5038, 0.9995], ["Ga", 0.1733, 0.8355, 0.9994], ["Ga", 0.0057, 0.0052, 0.9996], ["Ga", 0.1769, 0.3354, 0.0011], ["Ga", 0.3341, 0.6651, 0.0011], ["Ga", 0.3395, 0.169, 0.9996], ["Ga", 0.5052, 0.5102, 0.9981], ["Ga", 0.6691, 0.8382, 0.001], ["Ga", 0.5057, 0.0026, 0.0039], ["Ga", 0.6689, 0.338, 0.0011], ["Ga", 0.8345, 0.6694, 0.999], ["Ga", 0.8352, 0.1677, 0.9995], ["N", 0.1688, 0.6679, 0.0143], ["N", 0.3377, 0.0037, 0.0145], ["N", 0.1732, 0.1661, 0.0145], ["N", 0.3402, 0.5033, 0.015], ["N", 0.4991, 0.8327, 0.015], ["N", 0.5005, 0.3399, 0.0127], ["N", 0.6694, 0.6714, 0.0138], ["N", 0.8389, 0.0034, 0.014], ["N", 0.671, 0.1726, 0.0147], ["N", 0.8359, 0.5038, 0.0137], ["N", 0.0044, 0.8358, 0.0121], ["N", 0.0049, 0.3353, 0.0119], ["Ga", 0.167, 0.6669, 0.0558], ["Ga", 0.3331, 0.0004, 0.0561], ["Ga", 0.1677, 0.1662, 0.0559], ["Ga", 0.335, 0.5005, 0.0562], ["Ga", 0.4996, 0.8323, 0.0565], ["Ga", 0.4993, 0.3345, 0.0552], ["Ga", 0.6666, 0.6667, 0.0555], ["Ga", 0.8344, 0.0005, 0.0557], ["Ga", 0.6679, 0.1681, 0.0563], ["Ga", 0.834, 0.501, 0.0556], ["Ga", 0.0006, 0.8337, 0.0549], ["Ga", 0.0007, 0.3338, 0.055], ["N", 0.0, 0.5, 0.0695], ["N", 0.1667, 0.8333, 0.0695], ["N", 0.0, 0.0, 0.0695], ["N", 0.1667, 0.3333, 0.0695], ["N", 0.3333, 0.6667, 0.0695], ["N", 0.3333, 0.1667, 0.0695], ["N", 0.5, 0.5, 0.0695], ["N", 0.6667, 0.8333, 0.0695], ["N", 0.5, 0.0, 0.0695], ["N", 0.6667, 0.3333, 0.0695], ["N", 0.8333, 0.6667, 0.0695], ["N", 0.8333, 0.1667, 0.0695], ["Ga", 0.0, 0.5, 0.1116], ["Ga", 0.1667, 0.8333, 0.1116], ["Ga", 0.0, 0.0, 0.1116], ["Ga", 0.1667, 0.3333, 0.1116], ["Ga", 0.3333, 0.6667, 0.1116], ["Ga", 0.3333, 0.1667, 0.1116], ["Ga", 0.5, 0.5, 0.1116], ["Ga", 0.6667, 0.8333, 0.1116], ["Ga", 0.5, 0.0, 0.1116], ["Ga", 0.6667, 0.3333, 0.1116], ["Ga", 0.8333, 0.6667, 0.1116], ["Ga", 0.8333, 0.1667, 0.1116], ["N", 0.1667, 0.6667, 0.1253], ["N", 0.3333, 1.0, 0.1253], ["N", 0.1667, 0.1667, 0.1253], ["N", 0.3333, 0.5, 0.1253], ["N", 0.5, 0.8333, 0.1253], ["N", 0.5, 0.3333, 0.1253], ["N", 0.6667, 0.6667, 0.1253], ["N", 0.8333, 1.0, 0.1253], ["N", 0.6667, 0.1667, 0.1253], ["N", 0.8333, 0.5, 0.1253], ["N", 0.0, 0.8333, 0.1253], ["N", 1.0, 0.3333, 0.1253], ["Ga", 0.1667, 0.6667, 0.1674], ["Ga", 0.3333, 1.0, 0.1674], ["Ga", 0.1667, 0.1667, 0.1674], ["Ga", 0.3333, 0.5, 0.1674], ["Ga", 0.5, 0.8333, 0.1674], ["Ga", 0.5, 0.3333, 0.1674], ["Ga", 0.6667, 0.6667, 0.1674], ["Ga", 0.8333, 1.0, 0.1674], ["Ga", 0.6667, 0.1667, 0.1674], ["Ga", 0.8333, 0.5, 0.1674], ["Ga", 0.0, 0.8333, 0.1674], ["Ga", 1.0, 0.3333, 0.1674], ["N", 0.0, 0.5, 0.1811], ["N", 0.1667, 0.8333, 0.1811], ["N", 0.0, 0.0, 0.1811], ["N", 0.1667, 0.3333, 0.1811], ["N", 0.3333, 0.6667, 0.1811], ["N", 0.3333, 0.1667, 0.1811], ["N", 0.5, 0.5, 0.1811], ["N", 0.6667, 0.8333, 0.1811], ["N", 0.5, 0.0, 0.1811], ["N", 0.6667, 0.3333, 0.1811], ["N", 0.8333, 0.6667, 0.1811], ["N", 0.8333, 0.1667, 0.1811], ["Ga", 0.0, 0.5, 0.2232], ["Ga", 0.1667, 0.8333, 0.2232], ["Ga", 0.0, 0.0, 0.2232], ["Ga", 0.1667, 0.3333, 0.2232], ["Ga", 0.3333, 0.6667, 0.2232], ["Ga", 0.3333, 0.1667, 0.2232], ["Ga", 0.5, 0.5, 0.2232], ["Ga", 0.6667, 0.8333, 0.2232], ["Ga", 0.5, 0.0, 0.2232], ["Ga", 0.6667, 0.3333, 0.2232], ["Ga", 0.8333, 0.6667, 0.2232], ["Ga", 0.8333, 0.1667, 0.2232], ["N", 0.1667, 0.6667, 0.2369], ["N", 0.3333, 1.0, 0.2369], ["N", 0.1667, 0.1667, 0.2369], ["N", 0.3333, 0.5, 0.2369], ["N", 0.5, 0.8333, 0.2369], ["N", 0.5, 0.3333, 0.2369], ["N", 0.6667, 0.6667, 0.2369], ["N", 0.8333, 1.0, 0.2369], ["N", 0.6667, 0.1667, 0.2369], ["N", 0.8333, 0.5, 0.2369], ["N", 0.0, 0.8333, 0.2369], ["N", 1.0, 0.3333, 0.2369], ["H", 0.3333, 1.0, 0.2588], ["H", 0.1667, 0.1667, 0.2588], ["H", 0.3333, 0.5, 0.2588], ["H", 0.5, 0.8333, 0.2588], ["H", 0.6667, 0.6667, 0.2588], ["H", 0.6667, 0.1667, 0.2588], ["H", 0.8333, 0.5, 0.2588], ["H", 0.0, 0.8333, 0.2588], ["H", 1.0, 0.3333, 0.2588], ["Nb", 0.5325, 0.3283, 0.9317], ["Si", 0.9999, 0.4576, 0.8508], ["O", 0.9231, 0.508, 0.7229], ["O", 0.3478, 0.0692, 0.8], ["Nb", 0.7801, 0.9291, 0.8925], ["Si", 0.9798, 0.327, 0.6548], ["O", 0.0082, 0.4866, 0.8155], ["O", 0.1606, 0.7581, 0.733], ["O", 0.3941, 0.3709, 0.8087], ["Si", 0.0484, 0.6021, 0.7453], ["O", 0.2185, 0.7628, 0.8095], ["Si", 0.3651, 0.9899, 0.948], ["O", 0.4061, 0.8275, 0.8641], ["O", 0.5872, 0.346, 0.8442], ["N", 0.7348, 0.7847, 0.9154], ["O", 0.4381, 0.1702, 0.6967], ["O", 0.8279, 0.7977, 0.8164], ["O", 0.316, 0.6136, 0.9629], ["Si", 0.0555, 0.2301, 0.8368], ["O", 0.3674, 0.3371, 0.9223], ["Nb", 0.9906, 0.3135, 0.7774], ["O", 0.0096, 0.3196, 0.8572], ["O", 0.1436, 0.3533, 0.9195], ["O", 0.8611, 0.444, 0.8653], ["O", 0.5217, 0.9756, 0.8135], ["O", 0.4643, 0.467, 0.645], ["O", 0.9888, 0.6351, 0.7745], ["O", 0.5893, 0.0208, 0.689], ["O", 0.6795, 0.8846, 0.6432], ["Nb", 0.114, 0.0395, 0.8768], ["O", 0.1371, 0.3604, 0.6452], ["O", 0.2362, 0.6255, 0.9133], ["O", 0.6371, 0.3318, 0.6423], ["O", 0.692, 0.1052, 0.8583], ["O", 0.1189, 0.8442, 0.6415], ["Nb", 0.5536, 0.0769, 0.8877], ["O", 0.8139, 0.6825, 0.9604], ["N", 0.6633, 0.002, 0.9118], ["O", 0.6623, 0.5145, 0.915], ["N", 0.5987, 0.2618, 0.9008], ["Si", 0.6624, 0.0005, 0.9484], ["O", 0.9708, 0.6911, 0.8287], ["O", 0.9549, 0.8038, 0.6876], ["Nb", 0.9029, 0.9555, 0.783], ["O", 0.6491, 0.8617, 0.9629], ["O", 0.4268, 0.0674, 0.8585], ["Si", 0.4063, 0.5229, 0.8119], ["O", 0.3779, 0.1409, 0.9587], ["O", 0.1169, 0.3192, 0.8076], ["O", 0.6788, 0.8471, 0.8546], ["O", 0.6052, 0.3194, 0.7802], ["Si", 0.8569, 0.3413, 0.7155], ["Nb", 0.4858, 0.3138, 0.6615], ["Nb", 0.1174, 0.6768, 0.935], ["O", 0.5351, 0.5525, 0.9561], ["O", 0.9912, 0.143, 0.7682], ["Nb", 0.3215, 0.6451, 0.873], ["O", 0.376, 0.6828, 0.6421], ["N", 0.8685, 0.1597, 0.6422], ["O", 0.426, 0.59, 0.8989], ["O", 0.3346, 0.8009, 0.6927], ["Si", 0.6912, 0.6462, 0.9379], ["O", 0.312, 0.3009, 0.6899], ["O", 0.6858, 0.2608, 0.7134], ["Nb", 0.3188, 0.5003, 0.9332], ["O", 0.914, 0.0839, 0.8288], ["O", 0.1617, 0.9281, 0.8473], ["Si", 0.8345, 0.0051, 0.6552], ["O", 0.464, 0.9612, 0.639], ["O", 0.7924, 0.1409, 0.9613], ["O", 0.8613, 0.002, 0.6898], ["O", 0.3782, 0.7442, 0.7467], ["O", 0.0184, 0.7065, 0.9102], ["O", 0.0549, 0.9546, 0.8028], ["Si", 0.3008, 0.5759, 0.7519], ["Nb", 0.1423, 0.1815, 0.9318], ["O", 0.3311, 0.5421, 0.8401], ["Si", 0.3134, 0.1962, 0.7136], ["Nb", 0.4407, 0.5302, 0.6885], ["Si", 0.9935, 0.8483, 0.8315], ["O", 0.9379, 0.8815, 0.8631], ["O", 0.2224, 0.084, 0.9098], ["Nb", 0.4306, 0.2547, 0.7845], ["O", 0.0412, 0.0609, 0.9612], ["N", 0.2203, 0.8487, 0.9598], ["Nb", 0.9645, 0.9402, 0.7126], ["O", 0.5675, 0.6408, 0.8152], ["O", 0.3453, 0.1781, 0.6404], ["O", 0.396, 0.9816, 0.9146], ["O", 0.8806, 0.2701, 0.7436], ["O", 0.5137, 0.0018, 0.9622], ["N", 0.8844, 0.8648, 0.7471], ["O", 0.9491, 0.4417, 0.6401], ["Si", 0.5454, 0.11, 0.7086], ["O", 0.4329, 0.9992, 0.7327], ["O", 0.9437, 0.3262, 0.6891], ["Si", 0.6909, 0.7237, 0.8375], ["Si", 0.0529, 0.6482, 0.8062], ["O", 0.0031, 0.5364, 0.9608], ["Nb", 0.7177, 0.0578, 0.8198], ["Si", 0.9678, 0.8093, 0.6524], ["O", 0.7062, 0.6191, 0.8598], ["Si", 0.3282, 0.8303, 0.7266], ["O", 0.3614, 0.5501, 0.7809], ["O", 0.54, 0.7201, 0.6876], ["O", 0.7245, 0.9375, 0.7908], ["O", 0.57, 0.4806, 0.6945], ["O", 0.134, 0.5938, 0.8631], ["O", 0.6468, 0.35, 0.9622], ["Nb", 0.3447, 0.944, 0.8272], ["O", 0.1671, 0.1973, 0.8528], ["O", 0.362, 0.2477, 0.746], ["N", 0.1227, 0.5032, 0.7571], ["O", 0.3404, 0.5142, 0.7236], ["Nb", 0.6937, 0.4465, 0.8713], ["O", 0.1605, 0.0584, 0.7157], ["O", 0.8179, 0.2281, 0.8001], ["N", 0.9883, 0.0734, 0.9015], ["Nb", 0.4789, 0.8448, 0.6653], ["O", 0.8347, 0.6743, 0.6401], ["O", 0.2435, 0.3339, 0.9649], ["O", 0.9483, 0.9521, 0.642]]}, "structure_after_r2scan": {"lattice_angstrom": [[9.567, 5.524, 0.0], [-9.567, 5.524, 0.0], [0.0, 0.0, 46.548]], "sites_fractional": [["Ga", 0.9934, 0.4944, 0.6031], ["Ga", 0.1607, 0.8331, 0.6032], ["Ga", 0.9946, 0.9961, 0.6004], ["Ga", 0.1594, 0.3352, 0.606], ["Ga", 0.3321, 0.6658, 0.6031], ["Ga", 0.3302, 0.1644, 0.6012], ["Ga", 0.4918, 0.4965, 0.6044], ["Ga", 0.6631, 0.8353, 0.6025], ["Ga", 0.4945, 0.9968, 0.601], ["Ga", 0.6659, 0.3324, 0.602], ["Ga", 0.8276, 0.6629, 0.6011], ["Ga", 0.8334, 0.1652, 0.6027], ["N", 0.1631, 0.6655, 0.5908], ["N", 0.3274, 0.9974, 0.5884], ["N", 0.1621, 0.1676, 0.5907], ["N", 0.3278, 0.4962, 0.5901], ["N", 0.4979, 0.8314, 0.5879], ["N", 0.4981, 0.3343, 0.5888], ["N", 0.6583, 0.6643, 0.5904], ["N", 0.8295, 0.997, 0.5878], ["N", 0.6647, 0.1649, 0.5895], ["N", 0.8297, 0.4982, 0.5884], ["N", 0.995, 0.8314, 0.5873], ["N", 0.9975, 0.3314, 0.5878], ["Ga", 0.1661, 0.6664, 0.5479], ["Ga", 0.3322, 0.9993, 0.5467], ["Ga", 0.166, 0.168, 0.5476], ["Ga", 0.3323, 0.4989, 0.5478], ["Ga", 0.4999, 0.8327, 0.5466], ["Ga", 0.5003, 0.3344, 0.5471], ["Ga", 0.6649, 0.6662, 0.5476], ["Ga", 0.8326, 0.9998, 0.5465], ["Ga", 0.6671, 0.1667, 0.5472], ["Ga", 0.8334, 0.4996, 0.5468], ["Ga", 0.9998, 0.8331, 0.5463], ["Ga", 0.0003, 0.3332, 0.547], ["N", 0.0, 0.5, 0.5332], ["N", 0.1667, 0.8333, 0.5332], ["N", 0.0, 0.0, 0.5332], ["N", 0.1667, 0.3333, 0.5332], ["N", 0.3333, 0.6667, 0.5332], ["N", 0.3333, 0.1667, 0.5332], ["N", 0.5, 0.5, 0.5332], ["N", 0.6667, 0.8333, 0.5332], ["N", 0.5, 0.0, 0.5332], ["N", 0.6667, 0.3333, 0.5332], ["N", 0.8333, 0.6667, 0.5332], ["N", 0.8333, 0.1667, 0.5332], ["Ga", 0.0, 0.5, 0.4912], ["Ga", 0.1667, 0.8333, 0.4912], ["Ga", 0.0, 0.0, 0.4912], ["Ga", 0.1667, 0.3333, 0.4912], ["Ga", 0.3333, 0.6667, 0.4912], ["Ga", 0.3333, 0.1667, 0.4912], ["Ga", 0.5, 0.5, 0.4912], ["Ga", 0.6667, 0.8333, 0.4912], ["Ga", 0.5, 0.0, 0.4912], ["Ga", 0.6667, 0.3333, 0.4912], ["Ga", 0.8333, 0.6667, 0.4912], ["Ga", 0.8333, 0.1667, 0.4912], ["N", 0.1667, 0.6667, 0.4774], ["N", 0.3333, 1.0, 0.4774], ["N", 0.1667, 0.1667, 0.4774], ["N", 0.3333, 0.5, 0.4774], ["N", 0.5, 0.8333, 0.4774], ["N", 0.5, 0.3333, 0.4774], ["N", 0.6667, 0.6667, 0.4774], ["N", 0.8333, 1.0, 0.4774], ["N", 0.6667, 0.1667, 0.4774], ["N", 0.8333, 0.5, 0.4774], ["N", 0.0, 0.8333, 0.4774], ["N", 1.0, 0.3333, 0.4774], ["Ga", 0.1667, 0.6667, 0.4354], ["Ga", 0.3333, 1.0, 0.4354], ["Ga", 0.1667, 0.1667, 0.4354], ["Ga", 0.3333, 0.5, 0.4354], ["Ga", 0.5, 0.8333, 0.4354], ["Ga", 0.5, 0.3333, 0.4354], ["Ga", 0.6667, 0.6667, 0.4354], ["Ga", 0.8333, 1.0, 0.4354], ["Ga", 0.6667, 0.1667, 0.4354], ["Ga", 0.8333, 0.5, 0.4354], ["Ga", 0.0, 0.8333, 0.4354], ["Ga", 1.0, 0.3333, 0.4354], ["N", 0.0, 0.5, 0.4216], ["N", 0.1667, 0.8333, 0.4216], ["N", 0.0, 0.0, 0.4216], ["N", 0.1667, 0.3333, 0.4216], ["N", 0.3333, 0.6667, 0.4216], ["N", 0.3333, 0.1667, 0.4216], ["N", 0.5, 0.5, 0.4216], ["N", 0.6667, 0.8333, 0.4216], ["N", 0.5, 0.0, 0.4216], ["N", 0.6667, 0.3333, 0.4216], ["N", 0.8333, 0.6667, 0.4216], ["N", 0.8333, 0.1667, 0.4216], ["Ga", 0.0, 0.5, 0.3796], ["Ga", 0.1667, 0.8333, 0.3796], ["Ga", 0.0, 0.0, 0.3796], ["Ga", 0.1667, 0.3333, 0.3796], ["Ga", 0.3333, 0.6667, 0.3796], ["Ga", 0.3333, 0.1667, 0.3796], ["Ga", 0.5, 0.5, 0.3796], ["Ga", 0.6667, 0.8333, 0.3796], ["Ga", 0.5, 0.0, 0.3796], ["Ga", 0.6667, 0.3333, 0.3796], ["Ga", 0.8333, 0.6667, 0.3796], ["Ga", 0.8333, 0.1667, 0.3796], ["N", 0.1667, 0.6667, 0.3658], ["N", 0.3333, 1.0, 0.3658], ["N", 0.1667, 0.1667, 0.3658], ["N", 0.3333, 0.5, 0.3658], ["N", 0.5, 0.8333, 0.3658], ["N", 0.5, 0.3333, 0.3658], ["N", 0.6667, 0.6667, 0.3658], ["N", 0.8333, 1.0, 0.3658], ["N", 0.6667, 0.1667, 0.3658], ["N", 0.8333, 0.5, 0.3658], ["N", 0.0, 0.8333, 0.3658], ["N", 1.0, 0.3333, 0.3658], ["H", 0.3333, 1.0, 0.3439], ["H", 0.1667, 0.1667, 0.3439], ["H", 0.3333, 0.5, 0.3439], ["H", 0.5, 0.8333, 0.3439], ["H", 0.6667, 0.6667, 0.3439], ["H", 0.6667, 0.1667, 0.3439], ["H", 0.8333, 0.5, 0.3439], ["H", 0.0, 0.8333, 0.3439], ["H", 1.0, 0.3333, 0.3439], ["Ga", 0.0035, 0.5035, 0.9995], ["Ga", 0.1748, 0.8347, 0.9988], ["Ga", 0.007, 0.0051, 0.9993], ["Ga", 0.1774, 0.3345, 0.001], ["Ga", 0.3346, 0.6641, 0.0007], ["Ga", 0.3402, 0.1676, 0.9996], ["Ga", 0.506, 0.5096, 0.9981], ["Ga", 0.6699, 0.8373, 0.0011], ["Ga", 0.5064, 0.0018, 0.0038], ["Ga", 0.6704, 0.3376, 0.0014], ["Ga", 0.8351, 0.6693, 0.9987], ["Ga", 0.836, 0.1672, 0.9997], ["N", 0.1699, 0.6675, 0.0142], ["N", 0.3387, 0.0029, 0.0144], ["N", 0.1742, 0.1658, 0.0145], ["N", 0.341, 0.5024, 0.0148], ["N", 0.4998, 0.832, 0.0149], ["N", 0.5013, 0.3392, 0.0127], ["N", 0.67, 0.6706, 0.0138], ["N", 0.8402, 0.0027, 0.014], ["N", 0.6717, 0.1717, 0.0148], ["N", 0.8371, 0.5041, 0.0137], ["N", 0.0057, 0.8354, 0.0119], ["N", 0.0057, 0.3349, 0.0119], ["Ga", 0.1672, 0.667, 0.0556], ["Ga", 0.333, 0.0002, 0.0561], ["Ga", 0.1676, 0.1662, 0.0559], ["Ga", 0.335, 0.5005, 0.056], ["Ga", 0.4994, 0.8321, 0.0564], ["Ga", 0.4992, 0.3344, 0.0552], ["Ga", 0.6668, 0.6666, 0.0555], ["Ga", 0.8347, 0.0004, 0.0557], ["Ga", 0.6679, 0.1679, 0.0564], ["Ga", 0.8343, 0.5013, 0.0555], ["Ga", 0.0007, 0.8336, 0.0547], ["Ga", 0.0008, 0.3338, 0.055], ["N", 0.0, 0.5, 0.0695], ["N", 0.1667, 0.8333, 0.0695], ["N", 0.0, 0.0, 0.0695], ["N", 0.1667, 0.3333, 0.0695], ["N", 0.3333, 0.6667, 0.0695], ["N", 0.3333, 0.1667, 0.0695], ["N", 0.5, 0.5, 0.0695], ["N", 0.6667, 0.8333, 0.0695], ["N", 0.5, 0.0, 0.0695], ["N", 0.6667, 0.3333, 0.0695], ["N", 0.8333, 0.6667, 0.0695], ["N", 0.8333, 0.1667, 0.0695], ["Ga", 0.0, 0.5, 0.1116], ["Ga", 0.1667, 0.8333, 0.1116], ["Ga", 0.0, 0.0, 0.1116], ["Ga", 0.1667, 0.3333, 0.1116], ["Ga", 0.3333, 0.6667, 0.1116], ["Ga", 0.3333, 0.1667, 0.1116], ["Ga", 0.5, 0.5, 0.1116], ["Ga", 0.6667, 0.8333, 0.1116], ["Ga", 0.5, 0.0, 0.1116], ["Ga", 0.6667, 0.3333, 0.1116], ["Ga", 0.8333, 0.6667, 0.1116], ["Ga", 0.8333, 0.1667, 0.1116], ["N", 0.1667, 0.6667, 0.1253], ["N", 0.3333, 1.0, 0.1253], ["N", 0.1667, 0.1667, 0.1253], ["N", 0.3333, 0.5, 0.1253], ["N", 0.5, 0.8333, 0.1253], ["N", 0.5, 0.3333, 0.1253], ["N", 0.6667, 0.6667, 0.1253], ["N", 0.8333, 1.0, 0.1253], ["N", 0.6667, 0.1667, 0.1253], ["N", 0.8333, 0.5, 0.1253], ["N", 0.0, 0.8333, 0.1253], ["N", 1.0, 0.3333, 0.1253], ["Ga", 0.1667, 0.6667, 0.1674], ["Ga", 0.3333, 1.0, 0.1674], ["Ga", 0.1667, 0.1667, 0.1674], ["Ga", 0.3333, 0.5, 0.1674], ["Ga", 0.5, 0.8333, 0.1674], ["Ga", 0.5, 0.3333, 0.1674], ["Ga", 0.6667, 0.6667, 0.1674], ["Ga", 0.8333, 1.0, 0.1674], ["Ga", 0.6667, 0.1667, 0.1674], ["Ga", 0.8333, 0.5, 0.1674], ["Ga", 0.0, 0.8333, 0.1674], ["Ga", 1.0, 0.3333, 0.1674], ["N", 0.0, 0.5, 0.1811], ["N", 0.1667, 0.8333, 0.1811], ["N", 0.0, 0.0, 0.1811], ["N", 0.1667, 0.3333, 0.1811], ["N", 0.3333, 0.6667, 0.1811], ["N", 0.3333, 0.1667, 0.1811], ["N", 0.5, 0.5, 0.1811], ["N", 0.6667, 0.8333, 0.1811], ["N", 0.5, 0.0, 0.1811], ["N", 0.6667, 0.3333, 0.1811], ["N", 0.8333, 0.6667, 0.1811], ["N", 0.8333, 0.1667, 0.1811], ["Ga", 0.0, 0.5, 0.2232], ["Ga", 0.1667, 0.8333, 0.2232], ["Ga", 0.0, 0.0, 0.2232], ["Ga", 0.1667, 0.3333, 0.2232], ["Ga", 0.3333, 0.6667, 0.2232], ["Ga", 0.3333, 0.1667, 0.2232], ["Ga", 0.5, 0.5, 0.2232], ["Ga", 0.6667, 0.8333, 0.2232], ["Ga", 0.5, 0.0, 0.2232], ["Ga", 0.6667, 0.3333, 0.2232], ["Ga", 0.8333, 0.6667, 0.2232], ["Ga", 0.8333, 0.1667, 0.2232], ["N", 0.1667, 0.6667, 0.2369], ["N", 0.3333, 1.0, 0.2369], ["N", 0.1667, 0.1667, 0.2369], ["N", 0.3333, 0.5, 0.2369], ["N", 0.5, 0.8333, 0.2369], ["N", 0.5, 0.3333, 0.2369], ["N", 0.6667, 0.6667, 0.2369], ["N", 0.8333, 1.0, 0.2369], ["N", 0.6667, 0.1667, 0.2369], ["N", 0.8333, 0.5, 0.2369], ["N", 0.0, 0.8333, 0.2369], ["N", 1.0, 0.3333, 0.2369], ["H", 0.3333, 1.0, 0.2588], ["H", 0.1667, 0.1667, 0.2588], ["H", 0.3333, 0.5, 0.2588], ["H", 0.5, 0.8333, 0.2588], ["H", 0.6667, 0.6667, 0.2588], ["H", 0.6667, 0.1667, 0.2588], ["H", 0.8333, 0.5, 0.2588], ["H", 0.0, 0.8333, 0.2588], ["H", 1.0, 0.3333, 0.2588], ["Nb", 0.5351, 0.3273, 0.9325], ["Si", 0.9931, 0.4412, 0.8496], ["O", 0.9277, 0.5054, 0.7225], ["O", 0.3567, 0.0603, 0.8005], ["Nb", 0.7839, 0.9295, 0.8922], ["Si", 0.9826, 0.3255, 0.655], ["O", 0.0096, 0.476, 0.8144], ["O", 0.1655, 0.7542, 0.7328], ["O", 0.3981, 0.3635, 0.8069], ["Si", 0.0542, 0.5974, 0.7449], ["O", 0.2223, 0.7527, 0.8087], ["Si", 0.3693, 0.9875, 0.9475], ["O", 0.3953, 0.806, 0.8611], ["O", 0.5682, 0.3439, 0.849], ["N", 0.7357, 0.7829, 0.9146], ["O", 0.442, 0.1652, 0.6961], ["O", 0.8341, 0.7888, 0.8159], ["O", 0.3154, 0.6129, 0.9625], ["Si", 0.0619, 0.222, 0.8358], ["O", 0.3668, 0.3306, 0.9225], ["Nb", 0.9928, 0.3049, 0.7772], ["O", 0.0069, 0.3053, 0.8558], ["O", 0.145, 0.3467, 0.9186], ["O", 0.8498, 0.4238, 0.8621], ["O", 0.5296, 0.9678, 0.8138], ["O", 0.4719, 0.4665, 0.6456], ["O", 0.9927, 0.6284, 0.774], ["O", 0.594, 0.0173, 0.6887], ["O", 0.6821, 0.8836, 0.643], ["Nb", 0.1207, 0.0345, 0.8761], ["O", 0.139, 0.3577, 0.645], ["O", 0.2316, 0.6125, 0.9128], ["O", 0.6431, 0.3318, 0.6419], ["O", 0.6988, 0.0955, 0.8591], ["O", 0.1223, 0.8464, 0.6411], ["Nb", 0.5649, 0.0812, 0.8885], ["O", 0.8123, 0.6791, 0.9602], ["N", 0.6682, 1.0, 0.9122], ["O", 0.6625, 0.5133, 0.9148], ["N", 0.6059, 0.2618, 0.9025], ["Si", 0.6651, 0.9974, 0.9487], ["O", 0.9768, 0.6827, 0.8285], ["O", 0.9612, 0.8059, 0.6875], ["Nb", 0.909, 0.9495, 0.7831], ["O", 0.6511, 0.8579, 0.9629], ["O", 0.4372, 0.0571, 0.8586], ["Si", 0.4096, 0.5136, 0.8125], ["O", 0.3814, 0.1384, 0.9584], ["O", 0.1221, 0.3114, 0.8065], ["O", 0.6892, 0.8489, 0.8533], ["O", 0.6143, 0.3115, 0.7825], ["Si", 0.8604, 0.3386, 0.7156], ["Nb", 0.4939, 0.314, 0.6617], ["Nb", 0.1199, 0.6707, 0.9349], ["O", 0.5351, 0.5492, 0.9558], ["O", 0.9952, 0.1366, 0.767], ["Nb", 0.3137, 0.6272, 0.8723], ["O", 0.377, 0.6838, 0.6414], ["N", 0.8703, 0.1585, 0.6422], ["O", 0.4251, 0.5823, 0.8989], ["O", 0.3399, 0.7961, 0.6928], ["Si", 0.6913, 0.6457, 0.9375], ["O", 0.3211, 0.3022, 0.6907], ["O", 0.6893, 0.2579, 0.7129], ["Nb", 0.3171, 0.4954, 0.9331], ["O", 0.9242, 0.0731, 0.8278], ["O", 0.1704, 0.9219, 0.8466], ["Si", 0.8364, 0.0041, 0.6555], ["O", 0.4687, 0.9622, 0.6392], ["O", 0.7951, 0.1379, 0.9616], ["O", 0.8614, 0.9987, 0.6899], ["O", 0.3838, 0.742, 0.7469], ["O", 0.0203, 0.6979, 0.91], ["O", 0.0606, 0.9438, 0.8018], ["Si", 0.3079, 0.5742, 0.753], ["Nb", 0.1469, 0.1769, 0.9315], ["O", 0.3276, 0.5213, 0.8408], ["Si", 0.3212, 0.1935, 0.7137], ["Nb", 0.4521, 0.5271, 0.6907], ["Si", 0.0011, 0.8406, 0.8311], ["O", 0.9477, 0.8766, 0.8624], ["O", 0.2257, 0.0781, 0.9097], ["Nb", 0.4386, 0.2452, 0.7848], ["O", 0.0465, 0.0547, 0.9608], ["N", 0.2241, 0.8461, 0.9593], ["Nb", 0.9695, 0.9414, 0.7127], ["O", 0.5695, 0.6322, 0.817], ["O", 0.3519, 0.1796, 0.6406], ["O", 0.4034, 0.9792, 0.9142], ["O", 0.8803, 0.2666, 0.744], ["O", 0.5173, 0.9999, 0.9623], ["N", 0.8902, 0.8609, 0.7468], ["O", 0.9536, 0.4416, 0.6404], ["Si", 0.5498, 0.1061, 0.7084], ["O", 0.4372, 0.9956, 0.7323], ["O", 0.948, 0.323, 0.6893], ["Si", 0.6994, 0.721, 0.8375], ["Si", 0.0564, 0.6392, 0.8057], ["O", 0.003, 0.5327, 0.9607], ["Nb", 0.7227, 0.0428, 0.8208], ["Si", 0.9717, 0.8107, 0.6526], ["O", 0.7196, 0.6217, 0.8603], ["Si", 0.3328, 0.8262, 0.7267], ["O", 0.3652, 0.5537, 0.7829], ["O", 0.5435, 0.7158, 0.6867], ["O", 0.728, 0.9237, 0.7912], ["O", 0.582, 0.4769, 0.6952], ["O", 0.1259, 0.5752, 0.863], ["O", 0.6503, 0.3475, 0.9626], ["Nb", 0.3496, 0.9313, 0.8276], ["O", 0.1754, 0.1933, 0.8522], ["O", 0.3768, 0.2431, 0.7458], ["N", 0.1287, 0.4983, 0.756], ["O", 0.3578, 0.5129, 0.7262], ["Nb", 0.6963, 0.447, 0.8726], ["O", 0.1666, 0.0588, 0.7156], ["O", 0.8233, 0.2144, 0.8009], ["N", 0.9937, 0.0679, 0.9005], ["Nb", 0.4818, 0.8415, 0.665], ["O", 0.8393, 0.6754, 0.6401], ["O", 0.2417, 0.3311, 0.9648], ["O", 0.9503, 0.9521, 0.6419]]}, "definitions": "The barrier for holes is the channel's valence edge less the insulator's, and that for electrons is the insulator's conduction edge less the channel's. By our own rule, the glass's valence edge passes over one filled level for every 20 anions, which in oxides usually puts it 0.2 to 0.7 eV under the highest, and with nitrogen can put it further. Its conduction edge passes over up to as many empty levels that are spread over fewer than ten atoms.", "run_times": ["r²SCAN and HSE06 on the channel's crystal (4 atoms): 11 s on 16 vCPUs (Intel Xeon).", "melt, quench and vibrations of the glass with PET-MAD, 6 runs (107 atoms): 1,673 to 2,183 s each on 4 vCPUs (AMD EPYC).", "r²SCAN relaxation of the glass in the DFT code, 6 runs (107 atoms): 275 to 1,195 s each on 16 vCPUs (Intel Xeon).", "levels of the glass in the DFT code, once with HSE06 and twice with dielectric-dependent PBE0, 6 runs (107 atoms): 284 to 1,560 s each on 16 vCPUs (Intel Xeon).", "melt and quench of the insulator on the channel with PET-MAD, 10 runs (290 atoms): 813 to 2,011 s each on 16 vCPUs (AMD EPYC, Intel Xeon).", "r²SCAN relaxation of the stack in the DFT code, 10 runs (380 atoms): 601 to 1,205 s each on 16 vCPUs (Intel Xeon)."]}